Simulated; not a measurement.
{"series": "Ions by the loss of F from CFₙBr, in the gas", "what_changes": "the number of F ligands, n", "about": "These values are gathered from the members' own records, and the series may have further members that aren't given here. A pair of members is compared in the methods that have both. The methods disagree on it if two put it in opposite orders, each by more than any stated margin, and it's otherwise too close to tell if one is within that margin. Signs are counted likewise. A percentage is null where the mean size is within the margin. Agreement between methods doesn't show that they're right.", "quantities": [{"quantity": "the threshold at 0 K of dissociative attachment, with the electron on what is lost, in eV", "methods_and_checks": ["A threshold is the least energy that an electron has to bring for the parts at rest, with no barrier or resonance calculated, and a negative one means that the step gives out energy. Single points in PySCF, in a triple-zeta basis with diffuse functions (quadruple zeta for CCSD(T)), on ωB97X-D3(BJ) structures, with a shared spin–orbit shift and, unless the value is vertical, zero-point energy. A member may never have been made. Each ion has the lowest form that any start reached. Other isomers weren't searched for, and may lie lower. Thresholds of attachment aren't checked against measurements."], "members": [{"member": "e⁻ + CFBr → CBr + F⁻", "ωB97M-V": 1.74, "PBE0-D3(BJ)": 1.72, "r²SCAN-D4": 1.71, "B2GP-PLYP-D3(BJ)": 1.53, "CCSD(T)": 1.59}, {"member": "e⁻ + CF2Br → CFBr + F⁻", "ωB97M-V": 0.65, "PBE0-D3(BJ)": 0.99, "r²SCAN-D4": 0.98, "B2GP-PLYP-D3(BJ)": 0.7, "CCSD(T)": 0.59}, {"member": "e⁻ + CF3Br → CF2Br + F⁻", "ωB97M-V": 1.91, "PBE0-D3(BJ)": 1.83, "r²SCAN-D4": 1.77, "B2GP-PLYP-D3(BJ)": 1.73, "CCSD(T)": 1.86}], "agreement": {"margin": 0.05, "all methods": {"on_each_member's_sign": {"agree": 3, "disagree": 0}, "on_each_pair's_order": {"agree": 3, "disagree": 0}}, "PBE0-D3(BJ) against ωB97M-V": {"on_each_member's_sign": {"agree": 3, "disagree": 0}, "on_each_pair's_order": {"agree": 3, "disagree": 0}, "mean_difference": 0.08, "mean_absolute_difference_as_percent_of_the_mean_size": 10.2, "mean_absolute_difference_in_changes_between_members_as_percent_of_their_mean_size": 33.3}, "r²SCAN-D4 against ωB97M-V": {"on_each_member's_sign": {"agree": 3, "disagree": 0}, "on_each_pair's_order": {"agree": 3, "disagree": 0}, "mean_difference": 0.0533, "mean_absolute_difference_as_percent_of_the_mean_size": 11.6, "mean_absolute_difference_in_changes_between_members_as_percent_of_their_mean_size": 37.3}, "B2GP-PLYP-D3(BJ) against ωB97M-V": {"on_each_member's_sign": {"agree": 3, "disagree": 0}, "on_each_pair's_order": {"agree": 3, "disagree": 0}, "mean_difference": -0.113, "mean_absolute_difference_as_percent_of_the_mean_size": 10.2, "mean_absolute_difference_in_changes_between_members_as_percent_of_their_mean_size": 20.6}, "CCSD(T) against ωB97M-V": {"on_each_member's_sign": {"agree": 3, "disagree": 0}, "on_each_pair's_order": {"agree": 3, "disagree": 0}, "mean_difference": -0.0867, "mean_absolute_difference_as_percent_of_the_mean_size": 6.0, "mean_absolute_difference_in_changes_between_members_as_percent_of_their_mean_size": 7.9}}}, {"quantity": "the threshold at 0 K of dissociative ionisation, in eV", "methods_and_checks": ["A threshold is the least energy that an electron has to bring for the parts at rest, with no barrier or resonance calculated, and a negative one means that the step gives out energy. Single points in PySCF, in a triple-zeta basis with diffuse functions (quadruple zeta for CCSD(T)), on ωB97X-D3(BJ) structures, with a shared spin–orbit shift and, unless the value is vertical, zero-point energy. A member may never have been made. Each ion has the lowest form that any start reached. Other isomers weren't searched for, and may lie lower. The check that follows covers only the members that are marked as within it. On 16 measured thresholds of dissociative ionisation (of halomethanes, three hydrides and three carbonyls), ωB97M-V is off by a mean of 0.25 eV (2.1%), which passes the limit of 3% that was set beforehand, as do its trends."], "members": [{"member": "e⁻ + CFBr → CBr⁺ + F + 2 e⁻", "note": "It's within the check.", "ωB97M-V": 13.76, "PBE0-D3(BJ)": 13.86, "r²SCAN-D4": 13.93, "B2GP-PLYP-D3(BJ)": 13.6, "CCSD(T)": 13.57}, {"member": "e⁻ + CF2Br → CFBr⁺ + F + 2 e⁻", "ωB97M-V": 13.83, "PBE0-D3(BJ)": 13.85, "r²SCAN-D4": 13.86, "B2GP-PLYP-D3(BJ)": 13.76, "CCSD(T)": 13.8}, {"member": "e⁻ + CF3Br → CF2Br⁺ + F + 2 e⁻", "note": "It's within the check.", "ωB97M-V": 13.51, "PBE0-D3(BJ)": 13.45, "r²SCAN-D4": 13.48, "B2GP-PLYP-D3(BJ)": 13.44, "CCSD(T)": 13.56}], "agreement": {"margin": 0.05, "all methods": {"on_each_member's_sign": {"agree": 3, "disagree": 0}, "on_each_pair's_order": {"agree": 1, "disagree": 1, "too_close_to_tell": 1}}, "PBE0-D3(BJ) against ωB97M-V": {"on_each_member's_sign": {"agree": 3, "disagree": 0}, "on_each_pair's_order": {"agree": 2, "disagree": 0, "too_close_to_tell": 1}, "mean_difference": 0.02, "mean_absolute_difference_as_percent_of_the_mean_size": 0.4, "mean_absolute_difference_in_changes_between_members_as_percent_of_their_mean_size": 50.0}, "r²SCAN-D4 against ωB97M-V": {"on_each_member's_sign": {"agree": 3, "disagree": 0}, "on_each_pair's_order": {"agree": 2, "disagree": 1}, "mean_difference": 0.0567, "mean_absolute_difference_as_percent_of_the_mean_size": 0.6, "mean_absolute_difference_in_changes_between_members_as_percent_of_their_mean_size": 62.5}, "B2GP-PLYP-D3(BJ) against ωB97M-V": {"on_each_member's_sign": {"agree": 3, "disagree": 0}, "on_each_pair's_order": {"agree": 3, "disagree": 0}, "mean_difference": -0.1, "mean_absolute_difference_as_percent_of_the_mean_size": 0.7, "mean_absolute_difference_in_changes_between_members_as_percent_of_their_mean_size": 28.1}, "CCSD(T) against ωB97M-V": {"on_each_member's_sign": {"agree": 3, "disagree": 0}, "on_each_pair's_order": {"agree": 2, "disagree": 0, "too_close_to_tell": 1}, "mean_difference": -0.0567, "mean_absolute_difference_as_percent_of_the_mean_size": 0.7, "mean_absolute_difference_in_changes_between_members_as_percent_of_their_mean_size": 75.0}}}, {"quantity": "the threshold at 0 K of dissociative attachment, with the electron on what remains, in eV", "methods_and_checks": ["A threshold is the least energy that an electron has to bring for the parts at rest, with no barrier or resonance calculated, and a negative one means that the step gives out energy. Single points in PySCF, in a triple-zeta basis with diffuse functions (quadruple zeta for CCSD(T)), on ωB97X-D3(BJ) structures, with a shared spin–orbit shift and, unless the value is vertical, zero-point energy. A member may never have been made. Each ion has the lowest form that any start reached. Other isomers weren't searched for, and may lie lower. Thresholds of attachment aren't checked against measurements."], "members": [{"member": "e⁻ + CFBr → CBr⁻ + F", "ωB97M-V": 3.62, "PBE0-D3(BJ)": 3.4, "r²SCAN-D4": 3.37, "B2GP-PLYP-D3(BJ)": 3.42, "CCSD(T)": 3.48}, {"member": "e⁻ + CF2Br → CFBr⁻ + F", "ωB97M-V": 2.73, "PBE0-D3(BJ)": 2.8, "r²SCAN-D4": 2.78, "B2GP-PLYP-D3(BJ)": 2.7, "CCSD(T)": 2.67}, {"member": "e⁻ + CF3Br → CF2Br⁻ + F", "ωB97M-V": 2.92, "PBE0-D3(BJ)": 3.0, "r²SCAN-D4": 2.93, "B2GP-PLYP-D3(BJ)": 2.89, "CCSD(T)": 2.9}], "agreement": {"margin": 0.05, "all methods": {"on_each_member's_sign": {"agree": 3, "disagree": 0}, "on_each_pair's_order": {"agree": 3, "disagree": 0}}, "PBE0-D3(BJ) against ωB97M-V": {"on_each_member's_sign": {"agree": 3, "disagree": 0}, "on_each_pair's_order": {"agree": 3, "disagree": 0}, "mean_difference": -0.0233, "mean_absolute_difference_as_percent_of_the_mean_size": 4.0, "mean_absolute_difference_in_changes_between_members_as_percent_of_their_mean_size": 33.7}, "r²SCAN-D4 against ωB97M-V": {"on_each_member's_sign": {"agree": 3, "disagree": 0}, "on_each_pair's_order": {"agree": 3, "disagree": 0}, "mean_difference": -0.0633, "mean_absolute_difference_as_percent_of_the_mean_size": 3.3, "mean_absolute_difference_in_changes_between_members_as_percent_of_their_mean_size": 33.7}, "B2GP-PLYP-D3(BJ) against ωB97M-V": {"on_each_member's_sign": {"agree": 3, "disagree": 0}, "on_each_pair's_order": {"agree": 3, "disagree": 0}, "mean_difference": -0.0867, "mean_absolute_difference_as_percent_of_the_mean_size": 2.8, "mean_absolute_difference_in_changes_between_members_as_percent_of_their_mean_size": 19.1}, "CCSD(T) against ωB97M-V": {"on_each_member's_sign": {"agree": 3, "disagree": 0}, "on_each_pair's_order": {"agree": 3, "disagree": 0}, "mean_difference": -0.0733, "mean_absolute_difference_as_percent_of_the_mean_size": 2.4, "mean_absolute_difference_in_changes_between_members_as_percent_of_their_mean_size": 13.5}}}]}